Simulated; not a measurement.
{"formula": "Ba12MgIn7", "space_group": "R-3", "property": "magnetic ground state among collinear orders", "method": {"name": "r²SCAN", "program": "dft", "known_error": "On metals with no moment on V to Ni or in an f shell in our tests, it told rightly whether a magnet has a net moment or is an antiferromagnet in 4 of 7, gave moments to 7 of 18 that have no magnetic order, and made weak magnets' moments several times too large. Its competing phases and elements may have used any of our builds. Put on one zero, their energies agreed within 0.13 meV per atom in nine of ten, but about one magnetic run in fifty ended in another state."}, "notes": ["The moments are spins alone, and a site's is that within a sphere whose radius is about 0.4 of its atom's shortest bond.", "A label such as Ba2 counts that element's sites, in the structure's order."], "caution": "Some of these results are doubtful; see the notes after them.", "structure": {"cell": {"a": 17.488, "c": 10.899}, "sites": [["Ba", "18f", 0.0301, 0.4394, 0.3098], ["Ba", "18f", 0.0398, 0.1701, 0.271], ["Mg", "3a", 0, 0, 0], ["In", "3b", 0, 0, 0.5], ["In", "18f", 0.0455, 0.1857, 0.938]], "relaxed_in": "r²SCAN", "starting_structure": "a calculated one from the Alexandria database"}, "values": {"magnetic_order": "ferromagnetic", "kind_of_order_is_decided_in_this_method": true, "net_moment_μB_per_formula_unit": 2.94, "magnetisation_T": 0.036, "site_moments_μB": {"Ba2": 0.07, "In1": 0.37, "In2": 0.05}, "spin_polarisation_at_fermi_level_percent": -44, "list_of_orders": [{"order": "parallel spins", "energy_meV_per_magnetic_atom": 0}, {"order": "spins opposed in 1/6 of the In1–In1 pairs at 10.73 Å", "energy_meV_per_magnetic_atom": 14.9}, {"order": "spins opposed in 1/3 of the In1–In1 pairs at 10.73 Å", "energy_meV_per_magnetic_atom": 48}, {"order": "spins opposed in 2/3 of the In1–In1 pairs at 10.73 Å", "energy_meV_per_magnetic_atom": 80}, {"order": "spins opposed in all of the In1–In1 pairs at 10.73 Å", "energy_meV_per_magnetic_atom": 131}]}, "ground_state": {"method": "r²SCAN", "program": "dft", "energy_above_hull_meV_per_atom": 86}, "notes_on_the_results": {"notes": ["By their coarse meshes of k-points, the list's energies can be several meV off.", "The polarisation is averaged over about 0.1 eV, and is negative since it favours the minority spin.", "DFT often gives a metal weak moments that the real one lacks, so this one's may not be real.", "This is the lowest state found from six collinear starts. The list's distances and energies, per magnetic atom, are from rougher runs with fewer k-points, on the structure relaxed from parallel spins. With the two compared states relaxed and with the full k-points, the best other state lies 10.3 meV per magnetic atom higher. Most of the moment lies outside the spheres of the atoms that count as magnetic, so these energies aren't couplings between those atoms' spins. The best other state turns over less often than the simplest orders do, as with two layers up and two down, or unevenly, as with one spin in four. Against parallel spins, the lowest of the simplest lies at +45 meV per magnetic atom with the full k-points. The list leaves out the state without moments, which lies at +349. The atoms that count as magnetic here are 1/7 of the In."]}}